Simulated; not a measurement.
{"formula": "CeEuNi2Sn4", "space_group": "Amm2", "property": "Mössbauer parameters", "of": {"nucleus": "119Sn"}, "method": {"name": "r²SCAN", "program": "dft", "known_error": "In our tests its isomer shifts missed 27 measured ones by 0.12 mm/s on average, and its splittings were typically a quarter off, and too large for tin(II)."}, "notes": ["The parameters are for atoms at rest. Velocities are for the γ ray of 23.87 keV. The splitting has the sign of eQVzz, for the excited level's tabulated quadrupole moment Q of −132 mb (Stone, IAEA, INDC(NDS)-0833, 2021). A site's number counts its element's sites in the structure's order.", "The hyperfine field rests on the calculated magnetic order, leaves out its orbital and dipolar parts, and isn't given as a value. At Sb in Pd₂MnSb it was 15% too large (Phys. Rev. C 13, OSTI 7362589).", "The isomer shift is against CaSnO₃ or SnO₂, from the density at the nucleus by a straight line that is fitted to the measured shifts of 27 sites. How well it ranks similar crystals hasn't been tested.", "Spin–orbit coupling is left out, which can move the gradients at and beside Ce, Eu and Sn. In our tests it moved some heavy elements' by next to nothing, and Bi's in Bi₂Se₃ by over half.", "The gradients are those of the magnetic state, whose order, uneven filling of the orbitals or slight distortion can give a site a gradient or an asymmetry that the structure's symmetry forbids.", "The remaining notes are on the crystal's structure and ground state.", "r²SCAN leaves the 4f electron of trivalent Ce at the Fermi level, which can make an insulator a metal. A partly filled 4f shell has several states in r²SCAN, and a calculation can end in one that is up to 0.1 eV per atom above the lowest. r²SCAN puts Eu's filled 4f levels too high, which narrows the gap of a compound of divalent Eu or closes it, and its volume can be 5% too small.", "r²SCAN can give a metal moments that are too large, or that the real one lacks, and can choose the wrong order."], "caution": "The crystal's structure or ground state is in some doubt; see the notes after the results.", "structure": {"cell": {"a": 4.508, "b": 4.496, "c": 18.344}, "sites": [["Ce", "2a", 0, 0, 0], ["Eu", "2b", 0.5, 0, 0.2209], ["Ni", "2a", 0, 0, 0.7943], ["Ni", "2b", 0.5, 0, 0.431], ["Sn", "2a", 0, 0, 0.3619], ["Sn", "2a", 0, 0, 0.6592], ["Sn", "2b", 0.5, 0, 0.5653], ["Sn", "2b", 0.5, 0, 0.861]], "relaxed_in": "r²SCAN", "starting_structure": "a calculated one from the Open Quantum Materials Database"}, "values": {"sites": {"Sn1": {"isomer_shift_mm_per_s": 1.71, "quadrupole_splitting_mm_per_s": 1.11, "Vzz_1e21_V_per_m2": -13.3, "asymmetry": 0.17, "Vzz_axis": "along c", "contact_hyperfine_field_T": null}, "Sn2": {"isomer_shift_mm_per_s": 1.94, "quadrupole_splitting_mm_per_s": -0.77, "Vzz_1e21_V_per_m2": 9.27, "asymmetry": 0.09, "Vzz_axis": "along a", "contact_hyperfine_field_T": null}, "Sn3": {"isomer_shift_mm_per_s": 1.88, "quadrupole_splitting_mm_per_s": -0.78, "Vzz_1e21_V_per_m2": 9.3, "asymmetry": 0.23, "Vzz_axis": "along a", "contact_hyperfine_field_T": null}, "Sn4": {"isomer_shift_mm_per_s": 1.71, "quadrupole_splitting_mm_per_s": 1.13, "Vzz_1e21_V_per_m2": -13.5, "asymmetry": 0.25, "Vzz_axis": "along c", "contact_hyperfine_field_T": null}}, "mean_isomer_shift_mm_per_s": 1.81}, "ground_state": {"method": "r²SCAN", "program": "dft", "energy_above_hull_meV_per_atom": 1, "magnetic_order": "antiferromagnetic", "kind_of_order_is_decided_in_this_method": false}, "notes_on_the_results": {"notes": ["At Sn1 the calculation gives a contact hyperfine field of size 0.3 T.", "At Sn2 the calculation gives a contact hyperfine field of size 0.9 T.", "At Sn3 the calculation gives a contact hyperfine field of size 0.2 T.", "At Sn4 the calculation gives a contact hyperfine field of size 0.3 T.", "By Löwdin's projections, Sn1's valence shell holds 1.37 s and 2.89 p electrons, of which the p orbital along the axis of Vzz holds 1.10 electrons, and the two across it 0.90 each on average; Sn3's valence shell holds 1.35 s and 2.91 p electrons, of which the p orbital along the axis of Vzz holds 0.87 electrons, and the two across it 1.02 each on average; Sn4's valence shell holds 1.37 s and 2.89 p electrons, of which the p orbital along the axis of Vzz holds 1.10 electrons, and the two across it 0.89 each on average. These counts move charge from anions to cations, so they compare only between sites with like neighbours, and to about 0.03 electron. In our tests such counts followed large changes of a gradient, but not always those of about 10%. In a few test crystals an s electron was worth about +3.6 mm/s of shift, and a p electron −0.4.", "The remaining notes are on the crystal's structure and ground state.", "The magnetic order is undecided, since the lowest states are too close to rank with confidence."]}, "run_times": {"this_property": ["r²SCAN single point with electric field gradients, with its SCF unconverged, 4 runs (16 atoms, spin-polarised): from 12 min (240 k-points) to 2.2 h (540 k-points) on 16 vCPUs (AMD EPYC), summing to 3.6 h.", "r²SCAN single point with electric field gradients, 2 runs (16 atoms, spin-polarised): 38 min (240 k-points) and 3.7 h (540 k-points) on 32 vCPUs.", "r²SCAN single point, with its SCF unconverged (16 atoms, 252 k-points, spin-polarised): 29 min on 16 vCPUs (AMD EPYC).", "r²SCAN single point (16 atoms, 252 k-points, spin-polarised): 53 min on 32 vCPUs (Intel Xeon).", "Together these used 233 vCPU-hours."]}}